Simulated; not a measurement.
{"series": "The resistance of the Σ3 (771)/(113)[1-10] asymmetric tilt boundary in cubic conductors", "what_changes": "the conductor, and with it any crystal structure and the boundary's lowest form, such as which element lies on its plane", "about": "These values are gathered from the members' own records, and the series may have further members that aren't given here. A pair of members is compared in the methods that have both. The methods disagree on it if two put it in opposite orders, each by more than any stated margin, and it's otherwise too close to tell if one is within that margin. Signs are counted likewise. A percentage is null where the mean size is within the margin. Agreement between methods doesn't show that they're right.", "quantities": [{"quantity": "the specific resistance at 300 K, in fΩ m²", "methods_and_checks": [{"for": ["Cu (fcc)", "Ag (fcc)", "Al (fcc)", "Rh (fcc)"], "about": "Landauer transmission from plane-wave DFT, in r²SCAN, PBEsol and LAK (the meta-GGA of Lebeda, Aschebrock and Kümmel), across one flat, ordered boundary that r²SCAN relaxed from potentials' proposals. The resistance leaves out the perfect crystals' ballistic one. This method missed its lab check. As a share of what measured polycrystals show for each boundary crossed, which is itself uncertain by up to twofold, the median resistance of clean coincidence boundaries was about 90% in Al, 20% in Cu and 20% in Ni. Against less certain measurements it was about 50% in Au and 80% in Mo. Aluminium's coherent twin resisted 9 times as much as in its one measurement, in each of two programs. Earlier studies by this method missed too, as real boundaries in bulk metals resisted more than the calculated ones."}, {"for": ["Au (fcc)", "Ir (fcc)"], "about": "Landauer transmission from plane-wave DFT, in r²SCAN, PBEsol, LAK (the meta-GGA of Lebeda, Aschebrock and Kümmel) and PBEsol+SOC (with spin–orbit coupling), across one flat, ordered boundary that r²SCAN relaxed from potentials' proposals. The resistance leaves out the perfect crystals' ballistic one. This method missed its lab check. As a share of what measured polycrystals show for each boundary crossed, which is itself uncertain by up to twofold, the median resistance of clean coincidence boundaries was about 90% in Al, 20% in Cu and 20% in Ni. Against less certain measurements it was about 50% in Au and 80% in Mo. Aluminium's coherent twin resisted 9 times as much as in its one measurement, in each of two programs. Earlier studies by this method missed too, as real boundaries in bulk metals resisted more than the calculated ones."}, {"for": ["Co (fcc)", "Ni (fcc)"], "about": "The resistance leaves out the perfect crystals' ballistic one. In a magnet each spin's resistance is found alone, and the two are combined in parallel. This method missed its lab check. As a share of what measured polycrystals show for each boundary crossed, which is itself uncertain by up to twofold, the median resistance of clean coincidence boundaries was about 90% in Al, 20% in Cu and 20% in Ni. Against less certain measurements it was about 50% in Au and 80% in Mo. Aluminium's coherent twin resisted 9 times as much as in its one measurement, in each of two programs. Earlier studies by this method missed too, as real boundaries in bulk metals resisted more than the calculated ones."}, {"for": ["Pd (fcc)"], "about": "The resistance leaves out the perfect crystals' ballistic one. This method missed its lab check. As a share of what measured polycrystals show for each boundary crossed, which is itself uncertain by up to twofold, the median resistance of clean coincidence boundaries was about 90% in Al, 20% in Cu and 20% in Ni. Against less certain measurements it was about 50% in Au and 80% in Mo. Aluminium's coherent twin resisted 9 times as much as in its one measurement, in each of two programs. Earlier studies by this method missed too, as real boundaries in bulk metals resisted more than the calculated ones."}, {"for": ["Pt (fcc)"], "about": "The resistance leaves out the perfect crystals' ballistic one. This method missed its lab check. As a share of what measured polycrystals show for each boundary crossed, which is itself uncertain by up to twofold, the median resistance of clean coincidence boundaries was about 90% in Al, 20% in Cu and 20% in Ni. Against less certain measurements it was about 50% in Au and 80% in Mo. Aluminium's coherent twin resisted 9 times as much as in its one measurement, in each of two programs. Earlier studies by this method missed too, as real boundaries in bulk metals resisted more than the calculated ones."}, {"for": ["TiN (rock salt)"], "about": "Landauer transmission from plane-wave DFT, in r²SCAN, PBEsol and LAK (the meta-GGA of Lebeda, Aschebrock and Kümmel), across one flat, ordered boundary that r²SCAN relaxed from potentials' proposals. The resistance leaves out the perfect crystals' ballistic one. We found no usable measurement of the resistance of a boundary or fault in such a compound. On elemental metals' clean boundaries this method missed its lab check, as in earlier studies, since real polycrystals resisted up to several times as much."}], "members": [{"member": "Cu (fcc)", "r²SCAN": 0.0963, "PBEsol": 0.095, "LAK": 0.1}, {"member": "Ag (fcc)", "r²SCAN": 0.0885, "PBEsol": 0.0956, "LAK": 0.0877}, {"member": "Al (fcc)", "r²SCAN": 0.239, "PBEsol": 0.219, "LAK": 0.243}, {"member": "Au (fcc)", "r²SCAN": 0.126, "PBEsol": 0.133, "LAK": 0.119, "PBEsol+SOC": 0.147}, {"member": "Co (fcc)"}, {"member": "Ir (fcc)", "note": "In PBEsol+SOC: the program didn't reach its target for the k-points.", "r²SCAN": 0.317, "PBEsol": 0.315, "LAK": 0.327, "PBEsol+SOC": 0.355}, {"member": "Ni (fcc)"}, {"member": "Pd (fcc)"}, {"member": "Pt (fcc)"}, {"member": "Rh (fcc)", "r²SCAN": 0.238, "PBEsol": 0.246, "LAK": 0.227}, {"member": "TiN (rock salt)", "note": "In the transmission's longer slab r²SCAN leaves a force of 0.32 eV/Å on a relaxed atom.", "r²SCAN": 1.26, "PBEsol": 1.21, "LAK": 1.29}]}]}